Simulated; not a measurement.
{"formula": "Mn4AuAlC2", "space_group": "P-6m2", "property": "Mössbauer parameters", "of": {"nucleus": "197Au"}, "method": {"name": "r²SCAN", "program": "dft", "known_error": "Those of linear gold(I) were 11 to 38% too small, and those of square-planar gold(III) up to 1.9 mm/s off, most of all where the measured one is near zero. These runs use the DFT code's usual PAW data, as the ground state did."}, "notes": ["The hyperfine field rests on the calculated magnetic order, leaves out its orbital and dipolar parts, which can be as large, and isn't given as a value. It has hardly been tested at this nucleus, and may be several times off.", "Spin–orbit coupling is left out, which can move the gradients at and beside Au. In our tests it moved some heavy elements' by next to nothing, and Bi's in Bi₂Se₃ by over half.", "The gradients are those of the magnetic state, whose order, uneven filling of the orbitals or slight distortion can give a site a gradient or an asymmetry that the structure's symmetry forbids.", "The remaining notes are on the crystal's structure and ground state.", "r²SCAN can give a metal moments that are too large, or that the real one lacks, and can choose the wrong order."], "structure": {"cell": {"a": 2.907, "c": 12.906}, "sites": [["Mn", "2g", 0, 0, 0.3376], ["Mn", "2h", "1/3", "2/3", 0.1723], ["Au", "1a", 0, 0, 0], ["Al", "1d", "1/3", "2/3", 0.5], ["C", "2i", "2/3", "1/3", 0.2549]], "relaxed_in": "r²SCAN", "starting_structure": "a calculated one from the Open Quantum Materials Database"}, "values": {"sites": {"Au": {"isomer_shift_mm_per_s": null, "quadrupole_splitting_mm_per_s": -1.73, "Vzz_1e21_V_per_m2": -16.3, "asymmetry": 0, "Vzz_axis": "along c", "contact_hyperfine_field_T": null}}}, "ground_state": {"method": "r²SCAN", "program": "dft", "energy_above_hull_meV_per_atom": 76, "magnetic_order": "antiferromagnetic"}, "notes_on_the_results": {"notes": ["The parameters are for atoms at rest. Velocities are for the γ ray of 77.3 keV. The splitting has the sign of eQVzz, for the ground level's tabulated quadrupole moment Q of +547 mb (Stone, IAEA, INDC(NDS)-0833, 2021).", "At Au the isomer shift comes out as +2.18 mm/s.", "At Au the calculation gives a contact hyperfine field of zero.", "By Löwdin's projections in the DFT code, Au's d orbitals hold 9.69 electrons, and dxy + dx²−y² − (dxz + dyz)/2 − dz² is +0.04, with z along the axis of Vzz. These counts move charge from anions to cations, so they compare only between sites with like neighbours, and to about 0.03 electron. A positive imbalance makes Vzz more positive, but uneven p orbitals, which aren't counted, often outweigh it.", "The isomer shift is against a source in Pt, from the density at the nucleus by a straight line that is fitted to the measured shifts of 12 sites. It misses those by nearly a fifth of their range, so the shift isn't given as a value."]}, "run_times": {"this_property": ["r²SCAN single point with electric field gradients (8 atoms, 5,488 k-points, spin-polarised): 8.0 min on 4 vCPUs (Intel Xeon).", "r²SCAN single point with electric field gradients on a coarser k-mesh as a check (8 atoms, 2,420 k-points, spin-polarised): 2.1 min on 4 vCPUs (Intel Xeon).", "r²SCAN single point (8 atoms, 1,156 k-points, spin-polarised): 34 s on 16 vCPUs (AMD EPYC).", "Together these used 50 vCPU-minutes."]}}